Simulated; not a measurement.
{"formula": "CsLiTiS3", "space_group": "Cmcm", "property": "orbital make-up of the electronic states", "method": {"name": "r²SCAN, with Löwdin's projections of the states", "program": "our DFT code", "known_error": "In our tests on 61 crystals, our DFT code and VASP agreed within 0.05 eV on a centre and 1 point on a share nine times in ten, but another choice of orbitals often changes a share by 10 to 60% of itself, and typically moves a centre by 0.1 eV, or by 0.3 for an early metal's d and 0.7 for a metal's p."}, "notes": ["Our DFT code projects the states on free atoms' orbitals, made orthogonal by Löwdin's method, and our own script averages over energy, so counts and shares are approximate.", "A shell's centre is the mean energy of the middle 80% of its filled states, over all its element's atoms, and its marks are the means around their 10% and 90% points. Its count includes its share of the bonds, so a formally empty shell has one too.", "Energies are from the valence-band top, and states are counted down to −17 eV. A shell may have gaps between its marks, so its centre is a mean and needn't be a level. Weight in a distant band can pull a mark far out, and the centre too.", "The shares of the highest filled and the lowest empty state are means over any states that are degenerate with them. Those within 0.3 eV can differ, since a flatter band nearby can outweigh that state.", "The rest of the states lies in shells that aren't named, such as most elements' outer s, or in no orbital, as between the atoms. Most metals' empty p shells aren't projected on, so their neighbours' counts and shares take in part of that weight.", "The empty d shell of Cs isn't projected on, so the other atoms' shares take in part of that weight.", "These states are calculated without spin–orbit coupling, which would split Cs 5p.", "The remaining notes are on the crystal's structure and ground state.", "The gap in r²SCAN is typically 20 to 30% too narrow, by our tests."], "structure": {"cell": {"a": 6.943, "b": 12.391, "c": 6.725}, "sites": [["Cs", "4c", 0, 0.2374, 0.25], ["Li", "4c", 0, 0.9315, 0.25], ["Ti", "4c", 0, 0.5537, 0.25], ["S", "4c", 0, 0.73, 0.25], ["S", "8e", 0.2666, 0, 0]], "relaxed_in": "r²SCAN", "starting_structure": "a calculated one, made by putting other elements into a structure from the Materials Project or the Crystallography Open Database and relaxing it with the learned potential PET-OMat"}, "values": {"filled_shells": {"Cs 5p": {"electrons_per_atom": 6.0, "centre_eV": -7.35, "lower_mark_eV": -7.5, "upper_mark_eV": -6.9}, "Ti 3d": {"electrons_per_atom": 2.6, "centre_eV": null, "lower_mark_eV": null, "upper_mark_eV": -1.0}, "S 3p": {"electrons_per_atom": 4.9, "centre_eV": -1.81, "lower_mark_eV": -3.3, "upper_mark_eV": -0.5}}, "shares_within_0.3_eV_of_the_valence_band_top_percent": {"S 3p": 96, "Ti 3d": 2, "the rest": 2}, "shares_within_0.3_eV_of_the_conduction_band_bottom_percent": {"Ti 3d": 84, "S 3p": 8, "the rest": 7}, "shares_of_the_highest_filled_state_percent": {"S 3p": 97, "the rest": 3}, "shares_of_the_lowest_empty_state_percent": {"Ti 3d": 87, "S 3p": 4, "the rest": 9}}, "ground_state": {"method": "r²SCAN", "program": "our DFT code", "energy_above_hull_meV_per_atom": 17, "magnetic_order": "none"}, "notes_on_the_results": {"notes": ["Part of Ti 3d lies far down, among the s bands, which pull its lower mark down to −6.7 eV, and can pull its centre too, which comes out at −2.20 eV, so neither is given as a value.", "The highest energy at which Cs 5p holds most of the states is −7.13 eV, and the next band begins 3.05 eV above that."]}, "run_times": {"this_property": ["Our DFT code, r²SCAN single point with density of states (12 atoms, 4×4×4 k-mesh, 9×9×9 k-mesh for the density of states): 28 s on 16 vCPUs (Intel Xeon)."]}}